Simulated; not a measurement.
{"formula": "C14H17IO3", "space_group": "P-1", "property": "refractive index and optical absorption", "method": {"name": "r²SCAN+rVV10 by independent particles, moved to HSE06's gap, without excitons, local fields, phonons or spin–orbit coupling", "program": "dft", "known_error": "In our tests on three crystals of molecules or rare-gas atoms the refractive index was 6 to 9% too high, partly because their relaxed cells are denser than the measured ones."}, "notes": ["If p, d or f levels of I form a band edge, spin–orbit coupling mixes them, which can brighten a weak or forbidden transition, though not one that parity forbids, and can shrink the spread between polarisations.", "The onsets rest on HSE06's gap, which is too narrow in such crystals, and leave out excitons, which lower a real edge and so take back much of that error, or reverse it. In our two tests, that gap lay 0.3 and 0.4 eV above the measured edge of absorption.", "Coordinates of k are in the reciprocal axes of the conventional cell.", "The remaining notes are on the crystal's structure and ground state.", "In a crystal of molecules, the gap in r²SCAN+rVV10 was typically 35 to 45% narrower than by G₀W₀ in our tests."], "structure": {"cell": {"a": 8.299, "b": 8.906, "c": 10.373, "alpha": 77.6, "beta": 65.44, "gamma": 82.75}, "sites": [["C", "2i", 0.0001, 0.1862, 0.3795], ["C", "2i", 0.0667, 0.2687, 0.7981], ["C", "2i", 0.0867, 0.3434, 0.6605], ["C", "2i", 0.1471, 0.3137, 0.1227], ["C", "2i", 0.1599, 0.1307, 0.8188], ["C", "2i", 0.1796, 0.2142, 0.2503], ["C", "2i", 0.2029, 0.2792, 0.5423], ["C", "2i", 0.2549, 0.0558, 0.2132], ["C", "2i", 0.2738, 0.0681, 0.6993], ["C", "2i", 0.2972, 0.1416, 0.5604], ["C", "2i", 0.3027, 0.294, 0.2885], ["C", "2i", 0.3649, 0.814, 0.2933], ["C", "2i", 0.4191, 0.7328, 0.9349], ["C", "2i", 0.4741, 0.3172, 0.2057], ["H", "2i", 0.0228, 0.6811, 0.1097], ["H", "2i", 0.0162, 0.1227, 0.4757], ["H", "2i", 0.0124, 0.449, 0.6425], ["H", "2i", 0.0813, 0.8793, 0.6466], ["H", "2i", 0.07, 0.7044, 0.5973], ["H", "2i", 0.0507, 0.2606, 0.1021], ["H", "2i", 0.093, 0.4269, 0.1483], ["H", "2i", 0.1463, 0.0745, 0.9261], ["H", "2i", 0.2678, 0.3282, 0.0246], ["H", "2i", 0.2622, 0.7542, 0.2871], ["H", "2i", 0.2981, 0.7971, 0.9348], ["H", "2i", 0.3477, 0.9608, 0.7132], ["H", "2i", 0.3845, 0.0917, 0.4677], ["H", "2i", 0.3935, 0.7603, 0.3863], ["H", "2i", 0.3784, 0.633, 0.0222], ["H", "2i", 0.4851, 0.8157, 0.1949], ["H", "2i", 0.4912, 0.8066, 0.9618], ["O", "2i", 0.2182, 0.3616, 0.4093], ["O", "2i", 0.2626, 0.0104, 0.1088], ["O", "2i", 0.3035, 0.9693, 0.3144], ["I", "2i", 0.3833, 0.5597, 0.7259]], "relaxed_in": "r²SCAN+rVV10", "starting_structure": "a measured one from the Crystallography Open Database"}, "values": {"refractive_index_at_long_wavelengths": 1.72, "electronic_permittivity": 2.97, "refractive_index_at_589_nm": 1.76, "refractive_index_at_589_nm_by_polarisation": {"at 39° from b": 1.72, "at 40° from a": 1.75, "at 17° from c": 1.81}, "birefringence_at_long_wavelengths": 0.083, "birefringence_at_589_nm": 0.087, "abbe_number": 30, "onset_of_direct_absorption_at_1_per_μm_eV": 4.9, "onset_above_band_gap_eV": 0.02, "onset_of_direct_absorption_at_10_per_μm_eV": 5.02, "direct_absorption_at_589_nm_per_μm": 0, "efficiency_of_an_ideal_solar_cell_0.5_μm_thick_by_direct_absorption_percent": 0.0}, "ground_state": {"method": "r²SCAN+rVV10", "program": "dft", "energy_above_hull_meV_per_atom": 197, "magnetic_order": "none"}, "notes_on_the_results": {"notes": ["Every transition is moved up by 0.85 eV, which makes the least direct gap 4.88 eV, as in HSE06. That is also its band gap.", "The transition across r²SCAN+rVV10's least direct gap, at a point near k = (0.47, 0.26, 0.22), is weak: its Kane energy 2|p|²/m is 0.09 eV, as a mean over polarisations. The first transition at that point whose mean Kane energy is 1 eV or more lies 0.79 eV higher.", "Some polarisation reaches 1 per μm at 4.88 eV, and at 5.00 eV all of them do, a spread of 0.12 eV. The first polarisation lies at 53° from c and the last at 49° from c, 90° apart.", "Up to 12 eV, the mean ε₂, smoothed by 0.1 eV, has peaks of 3.6 at 5.8 eV, 2.8 at 7.6 eV and 2.2 at 9.7 eV."]}, "run_times": {"this_property": ["HSE06 single point with band energies (70 atoms, 12 k-points, bands at 9 k-points): 49 s on 32 vCPUs (Intel Xeon).", "r²SCAN+rVV10 single point with independent-particle optics (70 atoms, 36 k-points, 275 bands, k·p interpolation between the k-points): 1.7 min on 16 vCPUs (Intel Xeon).", "r²SCAN+rVV10 single point with independent-particle optics (70 atoms, 36 k-points, 1 k-point for the optics, 105 empty bands): 70 s on 16 vCPUs (Intel Xeon).", "Together these used 71 vCPU-minutes."]}}